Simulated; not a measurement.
{"material": "TaPd2", "structure_type": "space group Immm", "space_group": "Immm (71)", "method": "Plane-wave PAW DFT, on a perfect, fully ordered crystal. r²SCAN, PBEsol and RPBE each relaxed it at 0 K within its space group, and searched its primitive cell for a lower electronic or magnetic state. Each keeps its own lattice. The main method is r²SCAN, whose lattice and moments any further method takes, with no such search. Spin–orbit coupling is left out unless it's named. The linearised Boltzmann equation was solved with harmonic phonons and their couplings from density-functional perturbation theory. It leaves out thermal expansion, anharmonicity, defects, and scattering by other electrons or by spins. A mean resistivity is that of the mean conductivity. A mean free path is the Fermi surface's ρλ over the resistivity, unless it's weighted by the current.", "lab_check": "This method missed its lab check. At room temperature the main method differed from the measured phonon-limited resistivities of 10 compounds by a factor of 1.6 on average (7 too low). Studies of one compound can differ by 70%. It differed from 16 less certain values, most of which include defects' resistance, by a factor of 1.9 on average (15 too low).", "conventional_cell_by_method": {"r²SCAN": {"a_A": 2.881, "b_A": 3.8335, "c_A": 8.4477}, "PBEsol": {"a_A": 2.848, "b_A": 3.8399, "c_A": 8.3801}, "RPBE": {"a_A": 2.9252, "b_A": 3.8842, "c_A": 8.5674}}, "primitive_cell_in_r²SCAN": {"vectors_A": [[-1.4405, 1.9168, 4.2238], [1.4405, -1.9168, 4.2238], [1.4405, 1.9168, -4.2238]], "fractional_sites": [["Ta", 0.0, 0.0, 0.0], ["Pd", 0.3349, 0.3349, 0.0], ["Pd", 0.6651, 0.6651, 0.0]]}, "doubts": ["Some of these results are doubtful; see the notes after them."], "by_method": {"r²SCAN": {"resistivity_uohm_cm": {"295 K": {"along a": 13.3, "along b": 12.0, "along c": 30.1, "mean": 15.6}, "373 K": {"along a": 16.8, "along b": 15.2, "along c": 38.2, "mean": 19.8}, "673 K": {"along a": 29.8, "along b": 27.3, "along c": 68.3, "mean": 35.4}}, "at_295_K": {"mean_free_path_nm": {"along a": 5.42, "along b": 6.76, "along c": 6.33}, "current_weighted_mean_free_path_nm": {"along a": 8.07, "along b": 7.91, "along c": 8.39}}, "on_the_0_K_Fermi_surface": {"electron_phonon_coupling": 0.522, "transport_coupling": {"along a": 0.65, "along b": 0.445, "along c": 0.437}, "log_mean_phonon_meV": 11.0, "squared_plasma_energy_eV2": {"along a": 41.7, "along b": 36.5, "along c": 14.7}}}, "PBEsol": {"resistivity_uohm_cm": {"295 K": {"along a": 11.0, "along b": 10.6, "along c": 26.8, "mean": 13.5}, "373 K": {"along a": 14.0, "along b": 13.5, "along c": 34.3, "mean": 17.2}, "673 K": {"along a": 25.2, "along b": 24.8, "along c": 62.6, "mean": 31.3}}, "at_295_K": {"mean_free_path_nm": {"along a": 6.05, "along b": 7.53, "along c": 7.14}, "current_weighted_mean_free_path_nm": {"along a": 8.39, "along b": 8.36, "along c": 8.86}}, "on_the_0_K_Fermi_surface": {"electron_phonon_coupling": 0.419, "transport_coupling": {"along a": 0.513, "along b": 0.369, "along c": 0.374}, "log_mean_phonon_meV": 12.9, "squared_plasma_energy_eV2": {"along a": 43.8, "along b": 36.5, "along c": 14.6}}}, "RPBE": {"resistivity_uohm_cm": {"295 K": {"along a": 13.9, "along b": 12.7, "along c": 30.8, "mean": 16.4}, "373 K": {"along a": 17.6, "along b": 16.1, "along c": 39.1, "mean": 20.8}, "673 K": {"along a": 31.4, "along b": 29.1, "along c": 70.5, "mean": 37.3}}, "at_295_K": {"mean_free_path_nm": {"along a": 5.36, "along b": 6.61, "along c": 6.33}, "current_weighted_mean_free_path_nm": {"along a": 7.71, "along b": 7.56, "along c": 8.17}}, "on_the_0_K_Fermi_surface": {"electron_phonon_coupling": 0.461, "transport_coupling": {"along a": 0.558, "along b": 0.399, "along c": 0.394}, "log_mean_phonon_meV": 11.2, "squared_plasma_energy_eV2": {"along a": 36.7, "along b": 32.2, "along c": 13.3}}}, "r²SCAN with spin–orbit coupling": {"resistivity_uohm_cm": {"295 K": {"along a": 13.4, "along b": 12.1, "along c": 31.8, "mean": 15.9}, "373 K": {"along a": 17.1, "along b": 15.4, "along c": 40.4, "mean": 20.2}, "673 K": {"along a": 30.5, "along b": 27.8, "along c": 73.0, "mean": 36.4}}, "at_295_K": {"mean_free_path_nm": {"along a": 5.46, "along b": 6.76, "along c": 6.47}, "current_weighted_mean_free_path_nm": {"along a": 7.97, "along b": 7.85, "along c": 8.41}}, "on_the_0_K_Fermi_surface": {"electron_phonon_coupling": 0.484, "transport_coupling": {"along a": 0.593, "along b": 0.419, "along c": 0.404}, "log_mean_phonon_meV": 11.6, "squared_plasma_energy_eV2": {"along a": 40.0, "along b": 35.6, "along c": 13.3}}}}, "mean_resistivity_at_295_K": {"range_across_methods_as_percent_of_their_mean": 19.0, "over_copper's_in_the_same_functional": {"r²SCAN": 9.43, "PBEsol": 8.31, "RPBE": 8.78, "r²SCAN with spin–orbit coupling": 9.57}}, "convergence_in_r²SCAN_at_295_K": {"meshes": {"electrons": [25, 25, 25], "phonons": [5, 5, 5], "scattering": [20, 20, 20]}, "compared_with": {"electrons": [35, 35, 35], "phonons": [7, 7, 7], "scattering": [28, 28, 28]}, "largest_change_of_the_resistivity_along_an_axis_percent": 0.1}, "notes_on_the_results": {"doubts": ["In r²SCAN the program warned that its phonons hadn't converged with their meshes."]}, "run_times": ["r²SCAN relaxation of the crystal, with a search for lower electronic states, in the DFT code (3 atoms): 540 s on 32 vCPUs (Intel Xeon).", "PBEsol relaxation of the crystal, with a search for lower electronic states, in the DFT code (3 atoms): 476 s on 32 vCPUs (AMD EPYC).", "RPBE relaxation of the crystal, with a search for lower electronic states, in the DFT code (3 atoms): 753 s on 32 vCPUs (AMD EPYC).", "r²SCAN phonons and phonon-limited resistivity, in the DFT code, 3 runs (3 atoms): 209 to 1,269 s each on one H100.", "PBEsol phonons and phonon-limited resistivity, in the DFT code, 2 runs (3 atoms): 123 to 150 s each on one H100.", "RPBE phonons and phonon-limited resistivity, in the DFT code, 2 runs (3 atoms): 129 to 169 s each on one H100.", "r²SCAN with spin–orbit coupling phonons and phonon-limited resistivity, in the DFT code, 2 runs (3 atoms): 1,169 to 1,228 s each on one H100."]}